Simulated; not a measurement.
{"formula": "Zn4B6O12S", "space_group": "I-43m", "property": "surface energy and band edges", "of": {"face": "(2 1 1)", "terminations": ["half a plane of O, with O at 0.41 Å beneath it as cut", "half a plane of O, with 2 B at 0.57 Å beneath it as cut"]}, "method": {"name": "r²SCAN on a slab", "program": "dft"}, "notes": ["The cut leaves half of one plane on each side, and a face that ends in a whole plane can have very different values.", "The cut breaks 5.6 B–O (1.48 Å), 5.6 Zn–O (1.96 Å) and 1.4 Zn–S (2.26 Å) bonds per nm², for the two new faces together.", "The slab's two sides differ, so its energy and stress are their means, and any pair of numbers is in the order of the terminations.", "The slab is bare and stoichiometric. A learned potential (PET-OMat) chose its cut.", "The remaining notes are on the crystal's structure and ground state.", "The gap in r²SCAN is typically 20 to 30% too narrow, by our tests."], "caution": "Some of these results are doubtful; see the notes after them.", "structure": {"cell": {"a": 7.622}, "sites": [["Zn", "8c", 0.1711, 0.1711, 0.1711], ["B", "12d", 0.25, 0.5, 0], ["O", "24g", 0.1429, 0.1429, 0.425], ["S", "2a", 0, 0, 0]], "relaxed_in": "r²SCAN", "starting_structure": "a measured one from the Crystallography Open Database", "slab": {"atoms": 138, "thickness_A": 18.7, "surface_cell": {"a": 6.6, "b": 10.78, "gamma": 90.0}}}, "values": {"mean_surface_energy_J_per_m2": null, "ionisation_energy_eV": null, "electron_affinity_eV": null}, "ground_state": {"method": "r²SCAN", "program": "dft", "energy_above_hull_meV_per_atom": 0, "magnetic_order": "none"}, "notes_on_the_results": {"notes": ["As cut, the slab has an electric field inside, from a polar cut or from charge that passes between its sides, and it wasn't relaxed. Another termination of this face needn't have one. Such a field tilts a slab's levels, and makes its energy depend on its thickness. So its figures are unreliable, and none is given as a value."], "on_the_method": {"known_error": "None applies, since it gives no value."}}, "run_times": {"this_property": ["The learned potential PET-OMat, first guess at the structure, which DFT may not use (23 atoms): 10 s on 4 vCPUs (Intel Xeon).", "The learned potential PET-OMat, screening and relaxations of candidate slabs, 6 runs: from 12 s (at most 128 atoms) to 7.4 min (at most 128 atoms, 5 faces) on 16 vCPUs, summing to 18 min.", "r²SCAN single point, 19 runs: from 16 s (69 atoms, 16 k-points, cell with vacuum) to 6.4 min (207 atoms, 36 k-points, cell with vacuum) on 16 vCPUs, summing to 37 min.", "r²SCAN single point, 7 runs: from 26 s (23 atoms, 64 k-points) to 77 s (46 atoms, 40 k-points) on 4 vCPUs (Intel Xeon), summing to 4.8 min.", "r²SCAN relaxation in a fixed cell, 4 runs (9 k-points, cell with vacuum): from 16 s (46 atoms, 6 steps) to 45 s (69 atoms, 5 steps) on 16 vCPUs, summing to 1.8 min.", "r²SCAN single point with band energies, 2 runs (cell with vacuum): 37 s (69 atoms, 16 k-points, bands at 20 k-points) and 42 s (115 atoms, 9 k-points, bands at 16 k-points) on 16 vCPUs (AMD EPYC).", "r²SCAN single point with band energies, 2 runs (23 atoms, bands at 1 k-point): 9 s (3×3×3 k-mesh) and 12 s (32 k-points) on 4 vCPUs (Intel Xeon).", "HSE06 single point with band energies (23 atoms, 3×3×3 k-mesh, bands at 2 k-points): 12 s on 16 vCPUs (AMD EPYC).", "HSE06 single point, 2 runs (4 k-points, cell with vacuum): 23 s (46 atoms) and 26 s (69 atoms) on 16 vCPUs (AMD EPYC).", "Together these used 16 vCPU-hours.", "These runs were for 7 cuts of its faces together."]}}